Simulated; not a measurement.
{"formula": "PrFe4P12", "space_group": "Im-3", "property": "relaxed structure and ground state", "method": {"name": "PBEsol", "program": "our DFT code", "in_general": "The crystal is relaxed with density functional theory in our DFT code, a plane-wave PAW code, using PBEsol, a GGA functional, with spin. DFT starts from a learned potential's guess (PET-MAD or PET-OMat) where that lies near the starting structure, and from the starting structure too where the guess goes far. A few collinear magnetic orders are tried wherever a moment survives, and the relaxation keeps the starting symmetry unless such an order lowers it. All this is at 0 K, for perfectly ordered crystals, without zero-point energy, spin–orbit coupling, a Hubbard U or long-range dispersion forces.", "caveats": ["Holding 4f in the core can leave false steps in formation energy against La and Lu, which keep it in the valence. We haven't measured them in PBEsol. A frozen 4f shell overstates the lanthanides' contraction. In our r²SCAN tests against measured cells, insulators' volumes were typically 2% too large with Pr or Nd and 1 to 2% too small with Dy to Tm, against 0.5% too large with Y, La or Lu.", "Our PAW files hold the 4f electrons of Pr in the core, as those of a trivalent ion, so its 4f moments and levels are left out unless a method treats that shell by name."]}, "notes": ["Pr is calculated as trivalent, with its 4f electrons held in the core, so their moment and levels are left out. Its PAW file is pslibrary's, regenerated by Quantum ESPRESSO 7.5's atomic code with an added f projector that was set by agreement with VASP.", "Holding 4f in the core can leave false steps in formation energy against La and Lu, which keep it in the valence. We haven't measured them in PBEsol. A frozen 4f shell overstates the lanthanides' contraction. In our r²SCAN tests against measured cells, insulators' volumes were typically 2% too large with Pr or Nd and 1 to 2% too small with Dy to Tm, against 0.5% too large with Y, La or Lu."], "values": {"volume_Å3_per_atom": 13.62, "density_g_per_cm3": 5.28, "formation_energy_eV_per_atom": -0.733, "band_gap_eV": 0.0, "magnetic_order_without_4f_moments": "none"}, "structure": {"cell": {"a": 7.737}, "sites": [["Pr", "2a", 0, 0, 0], ["Fe", "8c", 0.25, 0.25, 0.25], ["P", "24g", 0, 0.1532, 0.3528]], "relaxed_in": "PBEsol", "starting_structure": "a measured one from the Crystallography Open Database", "before_relaxation": {"space_group": "Im-3", "cell": {"a": 7.813}, "sites": [["Pr", "2a", 0, 0, 0], ["Fe", "8c", 0.25, 0.25, 0.25], ["P", "24g", 0, 0.1508, 0.3521]]}}, "measured": ["Measured at an unlisted temperature: a = 7.813 Å (Journal of Alloys and Compounds 323, 516, 2001; COD 1526596). The relaxed volume is 2.9% smaller. In the measured cell, the relaxed fractional coordinates put every atom within 0.02 Å of its measured place."], "notes_on_the_results": {"notes": ["Relaxed PrFe₄P₁₂: space group Im-3, 17 atoms in the primitive cell, 13.62 Å³ per atom, 5.28 g/cm³", "Neighbours: Pr has 12 P at 2.98 Å and 8 Fe at 3.35 Å [distorted PrP₁₂ icosahedron]. Fe has 6 P at 2.22 Å and 2 Pr at 3.35 Å [FeP₆ octahedron, angles 82 to 98°]. P has 2 Fe at 2.22 Å, 2 P at 2.28 and 2.37 Å and 1 Pr at 2.98 Å. The shortest Fe–Fe distance is 3.87 Å.", "Formation energy: −0.733 eV per atom, from double hcp Pr (space group P6_3/mmc), hcp Fe (space group P6_3/mmc, antiferromagnetic in PBEsol, unlike the real metal; PBEsol puts this form 37 meV per atom lower than bcc Fe) and black P (space group Cmce; measured enthalpies start from red P or else from white P, which lies higher).", "Magnetism: no moments. No lower state came from starting with parallel or opposed spins. Pr's 4f moment is left out, since its 4f electrons are held in the core.", "Band gap (PBEsol): none, so it is a metal. The density of states at the Fermi level, averaged over about 0.1 eV, is 0.37 per eV per atom."]}, "run_times": {"this_calculation": ["Our DFT code, PBEsol single point, 8 runs: from 7 s (17 atoms, 6×6×6 k-mesh, light settings) to 40 s (17 atoms, 6×6×6 k-mesh, spin-polarised, light settings) on 4 vCPUs (Intel Xeon), summing to 3.7 min.", "Our DFT code, PBEsol single point, 2 runs (spin-polarised, light settings): 23 s (17 atoms, 5×5×5 k-mesh) and 23 s (34 atoms, 54 k-points) on 16 vCPUs (Intel Xeon).", "Our DFT code, PBEsol relaxation (17 atoms, 6×6×6 k-mesh, 5 steps): 14 s on 16 vCPUs (AMD EPYC).", "Our DFT code, PBEsol single point with band energies (17 atoms, 6×6×6 k-mesh, bands at 57 k-points): 37 s on 4 vCPUs (Intel Xeon).", "Together these used 33 vCPU-minutes."]}}